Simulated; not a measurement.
{"title": "Cl* + H* → HCl(g), at a threefold atom at the trench's edge and the dimer atom that it bears (In–Cl and As–H) on InAs(001)-β2(2×4)", "sort": "recombinative desorption", "process": "epitaxy on InAs from the vapour, or its doping, pretreatment or contamination", "equation": "Cl* + H* → HCl(g)", "surface": "InAs(001)-β2(2×4): two As dimers on top and one in a trench. It is clean but for the reacting site. The site is a threefold atom at the trench's edge and the dimer atom that it bears (In and As), of which the first bears Cl and the second H. In the equation, * marks a group on the surface.", "series": [{"series": "recombinative desorption, as the crystal changes (reaction: Cl* + H* → HCl(g); face: (001)-β2(2×4); cover of the other sites: none; site: a threefold atom at the trench's edge and the dimer atom that it bears)", "what_changes": "the crystal", "here": "InAs, at a threefold atom at the trench's edge and the dimer atom that it bears (In–Cl and As–H)"}, {"series": "recombinative desorption, as the reaction changes (crystal: InAs; face: (001)-β2(2×4); cover of the other sites: none; site: a threefold atom at the trench's edge and the dimer atom that it bears)", "what_changes": "the reaction", "here": "Cl* + H* → HCl(g), at a threefold atom at the trench's edge and the dimer atom that it bears (In–Cl and As–H)"}], "method": {"slab": "The slab has 7 atomic layers, and was built at the bulk's r²SCAN+rVV10 lattice constants. Its lowest two layers are held, as is the underside's ending of H on three dangling bonds in four. The top's reconstruction and cover were chosen, and weren't tested against others. For this record DFT relaxed all but the 56 held atoms of the slab's 126 (In₄₄As₅₆H₂₅Cl), in a periodic cell of 17.20 by 17.20 Å at 90° (2.96 nm²) that is 25 Å high.", "dft": "Plane-wave PAW DFT in our DFT code, with a cutoff of 510 eV (around which the plane waves fade out), the single k-point (0.25, 0.25), Gaussian smearing of 0.02 eV and a dipole correction. Each gas is one molecule in a box, at the same cutoff. Structures were converged on r²SCAN+rVV10's own forces, to 0.03 eV/Å unless a doubt says otherwise, by our optimiser, in which a learned potential only chooses the next point. Each energy is then a single point with a search for lower electronic states, magnetic ones included. The values in HSE06-D3(BJ), rev-vdW-DF2 and RPBE are such single points on r²SCAN+rVV10's structures, and not those methods' own minima or saddles. RPBE has no dispersion term, so can put a state that dispersion binds, as it does a large adsorbed molecule, far too high.", "search": "Paths were searched with the potential PET-MAD (PET-MAD-S 1.6, learned from r²SCAN without spin), with D3(BJ) added. From 1 choice of reacting atoms it relaxed 97 poses with the bonds half made, tried to climb from 3 of them to saddles, and drove the bonds from 10 other starts, and found 13 paths, repeats included. One of the lowest paths was then tried in DFT. Each saddle has a negative curvature in DFT, and was followed down on both sides. A lower path, or another reaction altogether, may exist.", "zero_point_terms": "They are harmonic, from the vibrations of 8 atoms at and around the reacting bonds, with all the others held. Each is for r²SCAN+rVV10's own states, and needn't suit a method whose value is between others.", "warnings": "The optimiser's points go through the program's interface for dynamics, which can warn of a trajectory's energy whenever the search jumps to an unrelated structure. A real change of electronic state at a given structure shows against its single point, and is then listed as a doubt."}, "known_errors": ["This sort of step missed our check against measurements. Against 6 measured barriers to the desorption of H₂ from Si, Ge and diamond, and of HCl and HBr from Ge, with zero-point terms added and the lowest of our mechanisms for each, r²SCAN+rVV10 was off by 0.33 eV on average (15% of their mean size), and too high in 4. On the same structures the error was 0.34 eV (15%) in HSE06-D3(BJ), 0.43 eV (19%) in rev-vdW-DF2, 0.49 eV (21%) in RPBE. Of 8 differences over 0.3 eV between those cases, r²SCAN+rVV10 had the right sign in 8, and was off by 0.63 eV (39%) on average. Most of the references rest on desorption peaks with an assumed prefactor, and are uncertain by about 15%. The largest misses, on diamond, are each for one mechanism. ", "In 94 random steps of this kind, a second search with two to four times the tries found a path more than 0.1 eV lower, or one with no barrier, in 6, where barriers averaged 1.0 eV. Six slower ones hadn't ended, and neither search can find a mechanism that wasn't among its routes.", "On our structures, mostly of non-metals, VASP's single points repeated 133 of r²SCAN+rVV10's barriers to 0.008 eV on average (1% of their mean size), and 159 reaction energies to 0.012 eV (1%). A finer k-mesh moved such values by under 0.01 eV on average (under 1%), and by 0.17 eV at most.", "Energies are electronic ones, extrapolated to no smearing, with no zero-point, thermal or entropy terms and no spin–orbit coupling. They hold for this slab and coverage, and the slab's size wasn't varied for this case."], "reacting_bonds": {"site_and_mechanism": "the two groups join and leave", "bonds_to_form": ["Cl126–H125"], "bonds_to_break": ["As4–H125"], "bonds_free_to_break_or_stay": ["In14–Cl126"]}, "outcome": "One saddle was found on the path. The path's largest rise is from the surface before the step to the products apart.", "values": [{"quantity": "barrier", "definition": "The energy of the saddle less that of the surface before the step.", "eV": {"r²SCAN+rVV10": 1.08, "HSE06-D3(BJ)": 1.17, "rev-vdW-DF2": 0.95, "RPBE": 0.96}, "agreement": "The slab's 3 methods with dispersion span 0.22 eV, or 20% of r²SCAN+rVV10's value.", "zero_point_term_to_add_eV": {"r²SCAN+rVV10": -0.1}}, {"quantity": "reverse barrier", "definition": "The energy of the saddle less that of the path's end.", "eV": {"r²SCAN+rVV10": 0.11, "HSE06-D3(BJ)": 0.18, "rev-vdW-DF2": 0.15, "RPBE": 0.19}, "agreement": "The slab's 3 methods with dispersion span 0.07 eV, or 64% of r²SCAN+rVV10's value.", "zero_point_term_to_add_eV": {"r²SCAN+rVV10": -0.08}}, {"quantity": "largest rise", "definition": "Each method's own largest rise from one state to a later one, between the reactants and the products, among the states that it calculated. In r²SCAN+rVV10 it's from the surface before the step to the products apart.", "eV": {"r²SCAN+rVV10": 1.29, "HSE06-D3(BJ)": 1.34, "rev-vdW-DF2": 1.05, "RPBE": 0.96}, "agreement": "The slab's 3 methods with dispersion span 0.29 eV, or 22% of r²SCAN+rVV10's value.", "zero_point_term_to_add_eV": {"r²SCAN+rVV10": -0.05}}, {"quantity": "reaction energy", "definition": "The energy of the products apart less that of the surface before the step. It's negative where the step releases energy. The surface after is the lowest of 2 relaxed forms.", "eV": {"r²SCAN+rVV10": 1.29, "HSE06-D3(BJ)": 1.34, "rev-vdW-DF2": 1.05, "RPBE": 0.76}, "agreement": "The slab's 3 methods with dispersion agree on the sign, and span 0.29 eV, or 22% of r²SCAN+rVV10's value. RPBE, without dispersion, has the same sign as r²SCAN+rVV10.", "zero_point_term_to_add_eV": {"r²SCAN+rVV10": -0.05}}, {"quantity": "reaction energy before anything leaves", "definition": "The energy of the path's end less that of the surface before the step.", "eV": {"r²SCAN+rVV10": 0.96, "HSE06-D3(BJ)": 0.99, "rev-vdW-DF2": 0.8, "RPBE": 0.77}, "agreement": "The slab's 3 methods with dispersion agree on the sign, and span 0.19 eV, or 20% of r²SCAN+rVV10's value. RPBE, without dispersion, has the same sign as r²SCAN+rVV10.", "zero_point_term_to_add_eV": {"r²SCAN+rVV10": -0.02}}, {"quantity": "desorption energy of what leaves", "definition": "The energy of the products apart less that of the path's end. It includes the surface's relaxation afterwards, and no barrier to it was searched for.", "eV": {"r²SCAN+rVV10": 0.33, "HSE06-D3(BJ)": 0.35, "rev-vdW-DF2": 0.25, "RPBE": -0.01}, "agreement": "The slab's 3 methods with dispersion agree on the sign, and span 0.10 eV, or 30% of r²SCAN+rVV10's value.", "zero_point_term_to_add_eV": {"r²SCAN+rVV10": -0.03}}], "rate_constants": {"about": "log₁₀ of rates in s⁻¹ over one saddle at one site, by harmonic transition-state theory. Each takes its method's energies, and r²SCAN+rVV10's quantum vibrations of the atoms that the zero-point terms cover, with those under 50 cm⁻¹ raised to that. The spread is that of the methods with dispersion. It isn't the whole error, since tunnelling, other paths, anharmonic motion and the other atoms' entropy are left out. None is given where a barrier is too low for the theory, or from a molecule that the method binds by under 3kT. They haven't been checked against measurements, and aren't rates of growth or etching.", "tables": [{"of": "From the surface before the step over the saddle. The products lie above this saddle, so the whole step can be far slower.", "rates": [{"celsius": 400, "log10_per_second": {"r²SCAN+rVV10": 5.4, "HSE06-D3(BJ)": 4.8, "rev-vdW-DF2": 6.4, "RPBE": 6.3}, "spread_in_decades": 1.6}, {"celsius": 550, "log10_per_second": {"r²SCAN+rVV10": 6.8, "HSE06-D3(BJ)": 6.3, "rev-vdW-DF2": 7.6, "RPBE": 7.5}, "spread_in_decades": 1.3}, {"celsius": 700, "log10_per_second": {"r²SCAN+rVV10": 7.8, "HSE06-D3(BJ)": 7.3, "rev-vdW-DF2": 8.4, "RPBE": 8.4}, "spread_in_decades": 1.1}]}, {"of": "Backwards from the path's end over the saddle. The molecule can desorb instead, so this doesn't rank gases by how readily they react.", "rates": [{"celsius": 400, "log10_per_second": {"r²SCAN+rVV10": 11.6, "HSE06-D3(BJ)": 11.1, "rev-vdW-DF2": 11.3, "RPBE": null}, "spread_in_decades": 0.5}, {"celsius": 550, "log10_per_second": {"r²SCAN+rVV10": 11.6, "HSE06-D3(BJ)": 11.2, "rev-vdW-DF2": 11.4, "RPBE": null}, "spread_in_decades": 0.4}, {"celsius": 700, "log10_per_second": {"r²SCAN+rVV10": 11.7, "HSE06-D3(BJ)": 11.3, "rev-vdW-DF2": null, "RPBE": null}}]}]}, "states": {"about": "All of these are r²SCAN+rVV10's, unless a key names another method. An atom's number is its place in the cell, and a bonded neighbour is any atom within about 1.3 times the sum of the covalent radii, which at a saddle can be a mere contact. Energies count from the surface before the step, with any arriving gas far away. An imaginary wavenumber is from DFT's curvature along a direction that the optimiser's model gave, so its size is a lower limit. Stiff vibrations are the harmonic ones above 1300 cm⁻¹, of the atoms around the reacting bonds alone. Bader's charges are left out where their basins were doubtful, and on a slab with covalent bonds between like atoms, where their signs can mislead. Löwdin's are on another scale, and are too positive by the electrons that their orbitals miss, as their mean shows. A slab's gap and edges are those of the whole thin slab at its k-points, surface states and underside included, so they aren't the material's own. Those points omit Γ, so they can overstate even the slab's gap, and serve only to compare states. Where a molecule has no bound empty level, its LUMO is a state of its box. The dipole is the whole cell's, and is positive where its positive end is on top.", "in_order": [{"state": "the surface before the step", "is": "a minimum", "energy_eV": 0.0, "lengths_Å": {"Cl126–H125": 4.3, "As4–H125": 1.51, "In14–Cl126": 2.38}, "stiff_vibrations_per_cm": [2196], "bonded_neighbours_Å": {"As4": "H125 1.51, As6 2.47, In14 2.69, In13 2.72", "In14": "Cl126 2.38, As31 2.63, As27 2.66, As4 2.69", "H125": "As4 1.51", "Cl126": "In14 2.38"}, "loewdin_charges_e": {"As4": 0.05, "In14": 0.46, "H125": 0.05, "Cl126": -0.37, "mean of all atoms": 0.03}, "gap_eV": {"r²SCAN+rVV10": 1.12, "HSE06-D3(BJ)": 1.49}, "band_edges_from_the_vacuum_eV": {"r²SCAN+rVV10": {"highest_filled": -5.29, "lowest_empty": -4.16}, "HSE06-D3(BJ)": {"highest_filled": -5.48, "lowest_empty": -3.99}}, "dipole_e_Å": -0.68}, {"state": "the path's start", "is": "a minimum", "energy_eV": 0.0, "lengths_Å": {"Cl126–H125": 4.32, "As4–H125": 1.51, "In14–Cl126": 2.38}}, {"state": "the saddle", "is": "a saddle", "energy_eV": 1.08, "lengths_Å": {"Cl126–H125": 1.55, "As4–H125": 1.84, "In14–Cl126": 2.68}, "angles_deg": {"As4–H125–Cl126": 150, "In14–Cl126–H125": 67}, "imaginary_wavenumber_per_cm": 505, "bonded_neighbours_Å": {"As4": "H125 1.84, As6 2.47, In14 2.65, In13 2.72", "In14": "As31 2.61, As27 2.65, As4 2.65, Cl126 2.68", "H125": "Cl126 1.55, As4 1.84", "Cl126": "H125 1.55, In14 2.68"}, "loewdin_charges_e": {"As4": -0.14, "In14": 0.41, "H125": 0.17, "Cl126": -0.24, "mean of all atoms": 0.03}, "gap_eV": {"r²SCAN+rVV10": 1.12, "HSE06-D3(BJ)": 1.49}, "dipole_e_Å": -0.75}, {"state": "the path's end", "is": "a minimum", "energy_eV": 0.96, "lengths_Å": {"Cl126–H125": 1.3, "As4–H125": 2.77, "In14–Cl126": 3.06}, "stiff_vibrations_per_cm": [2715], "bonded_neighbours_Å": {"As4": "As6 2.48, In14 2.61, In13 2.71", "In14": "As31 2.60, As4 2.61, As27 2.65", "H125": "Cl126 1.30", "Cl126": "H125 1.30"}, "loewdin_charges_e": {"As4": -0.18, "In14": 0.35, "H125": 0.27, "Cl126": -0.1, "mean of all atoms": 0.03}, "gap_eV": {"r²SCAN+rVV10": 1.11, "HSE06-D3(BJ)": 1.48}, "dipole_e_Å": -0.56}, {"state": "the surface after the step", "is": "a minimum", "bonded_neighbours_Å": {"As4": "As6 2.48, In14 2.59, In13 2.71", "In14": "As4 2.59, As31 2.61, As27 2.65"}, "loewdin_charges_e": {"As4": -0.12, "In14": 0.36, "mean of all atoms": 0.03}, "gap_eV": {"r²SCAN+rVV10": 1.1, "HSE06-D3(BJ)": 1.47}, "band_edges_from_the_vacuum_eV": {"r²SCAN+rVV10": {"highest_filled": -5.26, "lowest_empty": -4.15}, "HSE06-D3(BJ)": {"highest_filled": -5.45, "lowest_empty": -3.98}}, "dipole_e_Å": -0.65}, {"state": "the leaving gas", "is": "a molecule of HCl", "lengths_Å": {"Cl126–H125": 1.28}, "stiff_vibrations_per_cm": [2973], "bonded_neighbours_Å": {"H125": "Cl126 1.28", "Cl126": "H125 1.28"}, "loewdin_charges_e": {"H125": 0.28, "Cl126": -0.19, "mean of all atoms": 0.05}, "homo_lumo_gap_eV": {"r²SCAN+rVV10": 7.77, "HSE06-D3(BJ)": 8.29}}]}, "structures": {"about": "Positions in Å of the reacting groups and the atoms that hold them, with the vacuum along +z. The slab is periodic in its plane, so two bonded atoms may be printed a cell apart. The minima and saddles are r²SCAN+rVV10's.", "the path's start": "As4 8.65 7.46 15.79; As6 8.66 9.89 16.23; In13 6.37 6.65 14.55; In14 10.84 6.60 14.48; As27 10.88 4.26 13.20; As31 10.94 8.59 12.78; H125 8.72 7.00 17.22; Cl126 12.79 6.69 15.83", "the saddle": "As4 8.55 7.41 16.10; As6 8.63 9.88 16.25; In13 6.40 6.65 14.62; In14 10.35 6.61 14.33; As27 10.88 4.27 13.20; As31 10.97 8.63 12.80; H125 10.18 6.95 16.83; Cl126 11.69 6.60 16.66", "the path's end": "As4 8.64 7.34 16.22; As6 8.65 9.82 16.26; In13 6.53 6.69 14.65; In14 10.26 6.62 14.31; As27 10.89 4.28 13.21; As31 10.94 8.62 12.78; H125 11.29 7.19 17.02; Cl126 12.43 7.05 16.41"}, "run_times": ["relaxations with the learned potential PET-MAD and D3(BJ) (126 atoms): 28 s on 8 vCPUs (Intel Xeon).", "search for the step's paths with the learned potential PET-MAD and D3(BJ) (126 atoms): 405 s on 16 vCPUs (Intel Xeon).", "r²SCAN+rVV10 relaxation in our DFT code, with the learned potential PET-MAD choosing the steps, 3 runs (124 to 126 atoms): 117 to 258 s each on 16 vCPUs (AMD EPYC, Intel Xeon).", "r²SCAN+rVV10 single point in our DFT code, with a search for lower electronic states, 7 runs (124 to 126 atoms): 258 to 963 s each on 16 vCPUs (AMD EPYC, Intel Xeon).", "r²SCAN+rVV10 search for saddles and their ends in our DFT code, with the learned potential PET-MAD choosing the steps (126 atoms): 939 s on 16 vCPUs (AMD EPYC).", "r²SCAN+rVV10 relaxation of a molecule in our DFT code, with the learned potential PET-MAD choosing the steps (2 atoms): 40 s on 8 vCPUs (Intel Xeon).", "r²SCAN+rVV10 single point of a molecule in our DFT code, with a search for lower electronic states (2 atoms): 37 s on 8 vCPUs (Intel Xeon).", "rev-vdW-DF2 single point of a molecule in our DFT code, with a search for lower electronic states (2 atoms): 31 s on 8 vCPUs (Intel Xeon).", "RPBE single point of a molecule in our DFT code, with a search for lower electronic states (2 atoms): 18 s on 8 vCPUs (Intel Xeon).", "HSE06-D3(BJ) single point of a molecule in our DFT code, with a search for lower electronic states (2 atoms): 31 s on 8 vCPUs (Intel Xeon).", "rev-vdW-DF2 single point in our DFT code, with a search for lower electronic states (126 atoms): 221 s on 16 vCPUs (Intel Xeon).", "RPBE single point in our DFT code, with a search for lower electronic states (126 atoms): 275 s on 16 vCPUs (Intel Xeon).", "HSE06-D3(BJ) single point in our DFT code, with a search for lower electronic states (126 atoms): 47 s on one H100.", "rev-vdW-DF2 single points on 3 structures in our DFT code, with a search for lower electronic states (126 atoms): 1,495 s on 16 vCPUs (Intel Xeon).", "RPBE single points on 3 structures in our DFT code, with a search for lower electronic states (126 atoms): 1,251 s on 16 vCPUs (Intel Xeon).", "HSE06-D3(BJ) single points on 3 structures in our DFT code, with a search for lower electronic states (126 atoms): 121 s on one H100.", "r²SCAN+rVV10 force constants by finite differences in our DFT code, 4 runs (124 to 126 atoms): 1,395 to 2,911 s each on 16 vCPUs (AMD EPYC, Intel Xeon).", "r²SCAN+rVV10 force constants by finite differences in our DFT code (2 atoms): 18 s on 8 vCPUs (AMD EPYC)."]}